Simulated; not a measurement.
{"formula": "BaCrSbO6", "space_group": "P312", "property": "Bader charges", "method": {"name": "r²SCAN+U (U = 1 eV on Cr), with Bader's analysis of the density", "program": "our DFT code", "known_error": "In our tests on over 100 crystals, our DFT code's and VASP's mean charges of an element differed by 0.01 e in the median, and by about 0.3 e at most, in perchlorates, where our DFT code's match a calculation with all the electrons."}, "notes": ["A Bader charge is not an oxidation state: in a salt it's usually smaller, and in an alloy it also counts how the atoms share the space.", "Our own script averages the atoms' charges, and gives any maximum of the density on a bond between two like atoms of a non-metal or metalloid to those atoms.", "The values leave out spin–orbit coupling.", "The remaining notes are on the crystal's structure and ground state.", "In our tests on oxides, the gap in r²SCAN with a U missed measured ones by 0.5 eV on average, and was about as often too wide as too narrow.", "r²SCAN+U can choose the wrong magnetic order, or give one to a crystal that really has none."], "structure": {"cell": {"a": 5.184, "c": 5.689}, "sites": [["Ba", "1a", 0, 0, 0], ["Cr", "1d", "1/3", "2/3", 0.5], ["Sb", "1f", "2/3", "1/3", 0.5], ["O", "6l", 0.0158, 0.4114, 0.306]], "relaxed_in": "r²SCAN+U (U = 1 eV on Cr)", "starting_structure": "a calculated one from the Alexandria database"}, "values": {"mean_charges_e": {"Ba": 1.72, "Cr": 2.2, "Sb": 3.03, "O": -1.16}, "mean_basin_volumes_Å3": {"Ba": 25.6, "Cr": 6.4, "Sb": 9.2, "O": 15.2}}, "ground_state": {"method": "r²SCAN+U", "program": "our DFT code", "energy_above_hull_meV_per_atom": 173, "magnetic_order": "antiferromagnetic"}, "run_times": {"this_property": ["Our DFT code, r²SCAN+U single point with Bader charges (18 atoms, 256 k-points, spin-polarised): 64 s on 16 vCPUs (AMD EPYC)."]}}